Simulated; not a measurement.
{"formula": "Ba2MgPd3Sb4", "space_group": "P-4m2", "property": "Bader charges", "method": {"name": "r²SCAN+rVV10, with Bader's analysis of the density", "program": "our DFT code", "known_error": "In our tests on over 100 crystals, our DFT code's and VASP's mean charges of an element differed by 0.01 e in the median, and by about 0.3 e at most, in perchlorates, where our DFT code's match a calculation with all the electrons."}, "notes": ["Sites are numbered by element in the order of the structure's list, and are given only where an element's atoms differ by 0.05 e or more.", "A Bader charge is not an oxidation state: in a salt it's usually smaller, and in an alloy it also counts how the atoms share the space.", "Our own script averages the atoms' charges, and gives any maximum of the density on a bond between two like atoms of a non-metal or metalloid to those atoms.", "Electrons between the atoms, as in an electride, count as an atom's unless the density has a maximum there.", "The values leave out spin–orbit coupling."], "structure": {"cell": {"a": 4.721, "c": 11.235}, "sites": [["Ba", "2g", 0, 0.5, 0.2552], ["Mg", "1a", 0, 0, 0], ["Pd", "1b", 0.5, 0.5, 0], ["Pd", "2g", 0, 0.5, 0.6187], ["Sb", "1c", 0.5, 0.5, 0.5], ["Sb", "1d", 0, 0, 0.5], ["Sb", "2g", 0, 0.5, 0.8613]], "relaxed_in": "r²SCAN+rVV10", "starting_structure": "a calculated one from the Alexandria database"}, "values": {"mean_charges_e": {"Ba": 1.28, "Mg": 1.55, "Pd": -0.67, "Sb": -0.53}, "charges_of_unlike_sites_e": {"Sb1": 0.03, "Sb2": 0.01, "Sb3": -1.07}, "mean_basin_volumes_Å3": {"Ba": 26.4, "Mg": 7.1, "Pd": 23.1, "Sb": 30.3}}, "ground_state": {"method": "r²SCAN+rVV10", "program": "our DFT code", "energy_above_hull_meV_per_atom": 15, "magnetic_order": "none"}, "run_times": {"this_property": ["Our DFT code, r²SCAN+rVV10 single point with Bader charges (10 atoms, 384 k-points): 53 s on 4 vCPUs (AMD EPYC)."]}}